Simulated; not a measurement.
{"title": "Diffusion of Li through Ru, by vacancies", "series": ["Guests in Ru, on the host's site", "Li in elemental metals, on the host's site"], "method": "Plane-wave PAW DFT in our DFT code, in a neutral periodic cell of the ideal crystal, of fixed size, at 0 K, with no zero-point energy or spin–orbit coupling. The learned potential PET-OMat-S 1.0 proposed starting structures, and gives none of the values. r²SCAN relaxed them with quicker settings: a 3×3×2 k-mesh, a smearing of 0.2 eV, coarser grids, larger cores for a host's late metals, and plane waves that fade out around 390 eV. r²SCAN's energies are single points at those structures, on a 6×6×5 mesh (interpolated from a coarser one) with that cutoff at 450 eV and a search for lower electronic and magnetic states, and are extrapolated from a smearing of 0.1 eV to none. PBEsol, RPBE and optB86b-vdW gave single points on the coarse mesh, with spin only where r²SCAN has moments and with those structures stretched to each one's own lattice, and take r²SCAN's correction for the mesh.", "search": "The potential found 7 forms and tried 27 paths between them. r²SCAN then made 8 relaxations, screened the saddles that could matter by single points, and made 7 climbing-image elastic bands, from bent starts. No saddle's vibrations were calculated. The search allows one vacancy, within 4.8 Å of the guest, and at most one host atom on a wrong site, so it leaves out clusters of vacancies. This is diffusion through the perfect lattice, while in a real film grain boundaries are often much faster.", "definitions": "The migration barrier is the highest saddle of the lowest path found on which the guest can travel without end, over the defect's lowest form. The pair has to travel as a whole, so the vacancy must also get round the guest, or leave it and come back. A binding energy is positive where the two attract. The activation energies are the highest saddle over the lone guest on its site, with and without the cost of making the vacancy, and hold at low temperature while few guests are paired. But where a vacancy costs less than the binding energy, most guests on these sites are paired in equilibrium, so the one with equilibrium vacancies counts from the pair, and equals the migration barrier. Clusters aren't allowed for. A guest that prefers another sort of site has to pay that difference too. A removed host atom joins the host. A relaxation volume is by how much the defect would swell the crystal at a fixed shape (which the bulk modulus also assumes), and directions are on the conventional cell's three axes.", "known_errors": "Against measurements, the main method's activation energies were 7% off on average (0.23 eV, and at worst 32% too low, for Pt in Pt) for self-diffusion in 9 metals, and 6% off on average (0.22 eV, and at worst 17% too high, for Al in Zr) for 14 solutes in Ni, W, Ti and Zr. Differences between guests in one host were off by 0.28 eV, which is 74% of their mean size, and 10 of the 11 over 0.3 eV had the right sign. That misses our mark for the differences. The barrier wasn't checked apart from the other terms. In tests, a final mesh 1.6 times as dense moved 9 barriers by 0.01 eV on average (0.4% of their size, and 0.03 eV at most), and 21 vacancies' formation energies by 0.03 eV on average (1.4% of their size, and 0.13 eV at most). Cells of twice the size moved 14 barriers by 0.09 eV on average (3.0% of their size, and 0.39 eV at most), and 12 vacancies' formation energies by 0.07 eV on average (2.3% of their size, and 0.29 eV at most). VASP in our DFT code's place moved 7 barriers by 0.01 eV on average (0.3% of their size, and 0.02 eV at most), and 4 vacancies' formation energies by 0.01 eV on average (0.3% of their size, and 0.02 eV at most). The search can miss a lower path or form. Of 53 routes that a test searched again, twice as hard and with other potentials, 4 ended with a saddle or a resting form over 0.1 eV lower, and 2 with one that much higher, by up to 23% of the barrier. Binding energies are less sure in proportion. The denser mesh moved 7 of them by 0.03 eV on average (9% of their size, and 0.06 eV at most), and the larger cells moved 10 by 0.04 eV (10%, and 0.14 eV at most).", "host": {"name": "Ru", "structure": "hexagonal close-packed", "space_group": "P6_3/mmc (194)", "r²SCAN lattice constants, Å": [2.704, 2.704, 4.263], "r²SCAN bulk modulus, GPa": 338, "supercell": "96 sites, at least 10.82 Å from their images"}, "values": {"migration barrier, eV": {"r²SCAN": 1.94, "PBEsol": 2.01, "RPBE": 1.81, "optB86b-vdW": 1.88}, "vacancy's formation energy, eV": {"r²SCAN": 2.82, "PBEsol": 3.04, "RPBE": 2.65, "optB86b-vdW": 2.93}, "activation energy with equilibrium vacancies, eV": {"r²SCAN": 4.56, "PBEsol": 4.83, "RPBE": 4.25, "optB86b-vdW": 4.61}, "binding energy of the lowest pair, eV": {"r²SCAN": 0.2, "PBEsol": 0.22, "RPBE": 0.2, "optB86b-vdW": 0.21}, "activation energy at a fixed concentration of vacancies, eV": {"r²SCAN": 1.74, "PBEsol": 1.79, "RPBE": 1.6, "optB86b-vdW": 1.67}, "r²SCAN binding energy of a pair 4.68 Å apart, partly with the quicker settings, eV": 0.07, "the path's highest hop that moves the guest": {"in which": "the guest moves 2.51 Å", "its top over the lowest pair, eV": {"r²SCAN": 0.61, "PBEsol": 0.65, "RPBE": 0.6, "optB86b-vdW": 0.63}}, "directions": "That barrier is for travel in all three dimensions.", "agreement": "r²SCAN, PBEsol, RPBE and optB86b-vdW put the migration barrier from 1.81 to 2.01 eV, a spread of 10% of r²SCAN's value."}, "rates": {"about": "Each is log₁₀ of a rate in s⁻¹, as ν exp(−E/kT) with that functional's energy. ν is 3.8 THz, the frequency in a sine-shaped well of the limiting hop's r²SCAN height, length and mass. That leaves out the entropy and the number of equivalent hops, which can add two or more decades, and an error of 0.1 eV is 0.75 decades at 400 °C.", "one pair's passages over the highest saddle": {"100 °C": {"r²SCAN": -13.6, "PBEsol": -14.5, "RPBE": -11.8, "optB86b-vdW": -12.9}, "400 °C": {"r²SCAN": -1.9, "PBEsol": -2.4, "RPBE": -0.9, "optB86b-vdW": -1.5}, "800 °C": {"r²SCAN": 3.5, "PBEsol": 3.2, "RPBE": 4.1, "optB86b-vdW": 3.7}}, "one guest atom's, with equilibrium vacancies": {"100 °C": {"r²SCAN": -49.0, "PBEsol": -52.6, "RPBE": -44.8, "optB86b-vdW": -49.7}, "400 °C": {"r²SCAN": -21.6, "PBEsol": -23.6, "RPBE": -19.2, "optB86b-vdW": -21.9}, "800 °C": {"r²SCAN": -8.8, "PBEsol": -10.1, "RPBE": -7.4, "optB86b-vdW": -9.1}}}, "the lowest form, in r²SCAN": {"form": "The guest is on a site of Ru, 0.07 Å from its centre. Empty site: Ru (2.6 Å from the guest).", "guest's nearest atoms' distances, Å": {"Ru": [2.62, 2.62, 2.67, 2.67, 2.67, 2.7, 2.7, 2.7, 2.7, 2.75, 2.75]}, "guest's Bader charge, e": 0.83, "guest's Bader volume, Å³": 2.9, "guest's moment, μB": 0.0, "relaxation volume, Å³": -5.0, "atoms around the guest (x y z from it, Å)": "Ru -0.04 1.57 2.10; Ru -1.38 -0.74 2.10; Ru 1.34 -2.30 -0.05; Ru 2.67 -0.01 -0.05; Ru 1.31 -0.76 -2.20; Ru -1.38 -0.75 -2.20; Ru -0.04 1.57 -2.20; Ru -1.39 -2.32 -0.03; Ru 1.32 2.36 -0.04; Ru -1.39 2.37 -0.06; Ru -2.75 0.02 -0.06"}, "the highest saddle, in r²SCAN": {"on a hop in which": "an atom of Ru moves 2.63 Å", "that atom's nearest atoms' distances, Å": {"Ru": [2.39, 2.47, 2.5, 2.84, 2.88, 3.08, 3.1], "Li": [2.39]}, "guest's nearest atoms' distances, Å": {"Ru": [2.39, 2.52, 2.56, 2.57, 2.6, 2.62, 2.66, 2.67, 2.67, 2.77, 2.88]}, "guest's Bader charge, e": 0.82, "guest's Bader volume, Å³": 2.7, "guest's moment, μB": 0.0, "relaxation volume, Å³": -4.5, "atoms around the guest (x y z from it, Å)": "Ru 2.09 -0.38 -1.10; Ru -1.17 -0.82 2.07; Ru -2.56 -0.03 -0.09; Ru 0.21 1.53 2.06; Ru -1.16 2.33 -0.09; Ru -1.11 -0.80 -2.23; Ru 1.57 -0.78 2.01; Ru -1.17 -2.39 -0.10; Ru 0.25 1.48 -2.21; Ru 1.57 2.27 -0.12; Ru 1.51 -2.45 -0.05"}, "path": {"about": "Energies here are r²SCAN's with the quicker settings, over form A, which is the lowest with the final ones. These hops can be repeated without end, and each round advances the guest by 2.13 Å along [0 0 1] on average.", "forms": {"A": {"energy, eV": 0.0, "form": "The guest is on a site of Ru, 0.07 Å from its centre. Empty site: Ru (2.6 Å from the guest)."}, "B": {"energy, eV": 0.09, "form": "The guest is on a site of Ru, 0.06 Å from its centre. Empty site: Ru (2.6 Å from the guest)."}}, "hops": [{"from": "A", "to": "B", "in which": "an atom of Ru moves 2.63 Å", "top, eV": 2.07}, {"from": "B", "to": "A", "in which": "an atom of Ru moves 2.63 Å", "top, eV": 2.07}, {"from": "A", "to": "A", "in which": "the guest moves 2.51 Å", "top, eV": 0.62}]}, "run_times": ["r²SCAN relaxation of the perfect supercell, in our DFT code (96 atoms): 94 s on 16 vCPUs (AMD EPYC).", "r²SCAN single points at the full cutoff, on the fine mesh with a search for lower electronic states, and on the coarse mesh, in our DFT code, 9 runs (95 to 96 atoms): 882 to 2,610 s each on 16 vCPUs (AMD EPYC, Intel Xeon).", "single points in PBEsol, RPBE, optB86b-vdW, in our DFT code, 4 runs (95 to 96 atoms): 179 to 3,707 s each on 8 vCPUs (AMD EPYC).", "relaxations of a reference crystal or molecule in each functional, in our DFT code, 4 runs (2 atoms): 6 to 16 s each on 8 vCPUs (AMD EPYC, Intel Xeon).", "a search for forms and paths with the learned potential PET-OMat-S 1.0, which only proposes structures (95 atoms): 245 s on 8 vCPUs (AMD EPYC).", "a stretch of the search for the lowest path, which is many r²SCAN relaxations and elastic bands, in our DFT code, 2 runs (95 atoms): 942 to 2,831 s each on 16 vCPUs (AMD EPYC).", "a search for single sites' forms with the learned potential PET-OMat-S 1.0, which only proposes structures, 2 runs (95 to 96 atoms): 59 to 113 s each on 4 vCPUs (AMD EPYC).", "r²SCAN relaxations of one site, in our DFT code, 2 runs (95 to 96 atoms): 80 to 114 s each on 8 vCPUs (AMD EPYC, Intel Xeon)."]}